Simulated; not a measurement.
{"formula": "In2Te3", "space_group": "C2/m", "property": "electric field gradients and quadrupole couplings", "method": {"name": "r²SCAN+rVV10", "program": "dft", "known_error": "In our tests on 74 crystals, 83 quadrupole couplings of various elements lay typically 10% from the measured ones, and within 25% four times in five, though small ones can be far off."}, "notes": ["The gradients are for atoms at rest. Vzz is the tensor's principal value of largest size. A coupling is the size of eQVzz/h, for the isotope's tabulated quadrupole moment Q (Stone, IAEA, INDC(NDS)-0833, 2021). A site's number counts its element's sites in the structure's order.", "Spin–orbit coupling is left out, which can move the gradients at and beside In and Te. In our tests it moved some heavy elements' by next to nothing, and Bi's in Bi₂Se₃ by over half.", "The remaining notes are on the crystal's structure and ground state.", "Without spin–orbit coupling, a narrow gap in r²SCAN+rVV10 of a compound of Sb, Te, Hg or Tl can be too wide as well as too narrow."], "caution": "Some of these results are doubtful; see the notes after them.", "structure": {"cell": {"a": 15.112, "b": 4.231, "c": 11.282, "beta": 98.32}, "sites": [["In", "4i", 0.1606, 0, 0.4167], ["In", "4i", 0.3292, 0, 0.9351], ["Te", "4i", 0.1372, 0, 0.8976], ["Te", "4i", 0.3464, 0, 0.3999], ["Te", "4i", 0.4236, 0, 0.745]], "relaxed_in": "r²SCAN+rVV10", "starting_structure": "a calculated one from the Open Quantum Materials Database"}, "values": {"sites": {"In1": {"Vzz_1e21_V_per_m2": 2.97, "asymmetry": 0.35, "Vzz_axis": "along a (towards a neighbouring Te)", "isotope": "115In", "quadrupole_coupling_size_MHz": 55.4, "highest_NQR_line_MHz": 9.15}, "In2": {"Vzz_1e21_V_per_m2": -7.0, "asymmetry": 0.17, "Vzz_axis": "towards a neighbouring Te", "isotope": "115In", "quadrupole_coupling_size_MHz": 131, "highest_NQR_line_MHz": 21.7}, "Te1": {"Vzz_1e21_V_per_m2": -6.08, "asymmetry": 0.34}, "Te2": {"Vzz_1e21_V_per_m2": -11.3, "asymmetry": 0.51}, "Te3": {"Vzz_1e21_V_per_m2": 25.2, "asymmetry": 0.96}}}, "ground_state": {"method": "r²SCAN+rVV10", "program": "dft", "energy_above_hull_meV_per_atom": 49, "magnetic_order": "none"}, "notes_on_the_results": {"notes": ["By Löwdin's projections, In1's p orbital along the axis of Vzz holds 0.53 electrons, and the two across it 0.59 each on average; In2's p orbital along the axis of Vzz holds 0.61 electrons, and the two across it 0.55 each on average. These counts move charge from anions to cations, so they compare only between sites with like neighbours, and to about 0.03 electron. In our tests an imbalance of under 0.2 electron followed the gradient poorly.", "Where the asymmetry is near 1, Vzz's sign and axis say little.", "The remaining notes are on the crystal's structure and ground state.", "The crystal lies 49 meV per atom above another structure of this formula, one from our own calculations in space group Cc."]}, "run_times": {"this_property": ["r²SCAN+rVV10 single point with electric field gradients (10 atoms, 120 k-points): 10 s on 16 vCPUs (AMD EPYC).", "r²SCAN+rVV10 single point (10 atoms, 120 k-points): 14 s on 16 vCPUs (AMD EPYC).", "Together these used 6.4 vCPU-minutes."]}}